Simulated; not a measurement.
{"material": "amorphous Si₅₃Al₂₄B₁₈Zr₅ oxynitride with 22% N", "family": "silicate glasses and oxynitrides", "design": {"base": "Si", "second": "Al", "second_percent": 24, "third": "B", "third_percent": 18, "fourth": "Zr", "fourth_percent": 5, "nitrogen": 22}, "nominal_atomic_percent": {"Al": 9.19, "B": 6.89, "N": 13.58, "O": 48.14, "Si": 20.29, "Zr": 1.91}, "method": "The learned potential PET-MAD-S 1.6 cooled 6 melts of about 101 atoms (starting temperature 4000 to 4300 K) at 110 to 120 K/ps, with its pressure corrected to DFT's, to 45% of their starting temperature, and then to 300 K in a few ps. r²SCAN+rVV10 then relaxed each glass's atoms and volume at 0 K. Springs kept the hot anions from pairing. So fast a quench leaves more disorder than a real glass has, and the composition may really crystallise or unmix. VASP then calculated the cells in r²SCAN+rVV10 at one k-point, without spin. A cell counts as relaxed if no force is over 0.15 eV/Å. A learned potential proposes how the ions follow a strain or a field, and directions in which it slides are pinned. That can leave one cell's modulus a fifth too high. The moduli are Voigt's averages, an upper bound. Neighbours are counted within 1.32 times the cation's usual distance to its three nearest anions, and their means are over the cations. The mean bond length averages each kind of bond's median. The formation energy is from the elements' crystals and molecules, whose runs had their own cutoff and k-meshes, with no correction. The electrons' responses are plain r²SCAN's. The spectrum is of independent electrons on a finer mesh, with the empty bands raised by HSE06's shift. Tauc's line is fitted where α is 30,000 to 200,000 per cm, and no gap is given where it ends well below the cells' lowest transitions. The index is at 633 nm, from ε∞ in a finite field, with that spectrum's dispersion.", "check_against_measurements": {"summary": "Against measurements on dense films and bulk glasses of oxides and oxynitrides, this method's mean error, and its root-mean-square error in a change, were: density 1% low and 5% (45 cases); Young's modulus 18% low and 21% (29 cases); index 1% high and 3% (34 cases); dielectric constant κ 3% low and 37% (76 cases); Tauc gap 13% low and 23% (31 cases, and 1 with no value). Over amorphous materials of all sorts, they were 1% high and 2% for 50 bond lengths, and 1% high and 13% for 53 coordination numbers. No formation energy or thermal conductivity was compared.", "properties": {"density": {"bar": "met", "least_change_taken_as_resolved": "12%"}, "Young's modulus": {"bar": "missed, with an error in a change of 21% (23% among films), against a bar of 11% and 64% for predicting no change", "least_change_taken_as_resolved": "26%"}, "refractive index": {"bar": "missed, with an error in a change of 4.1% among films, against a bar of 3.5% and 19% for predicting no change", "least_change_taken_as_resolved": "7%"}, "dielectric constant κ": {"bar": "missed, with an error in a change of 37% (45% among films), against a bar of 15% and 90% for predicting no change", "least_change_taken_as_resolved": "57%"}, "Tauc gap": {"bar": "missed, with an error in a change of 23%, against a bar of 9% and 39% for predicting no change", "least_change_taken_as_resolved": "26%"}, "mean bond length": {"bar": "missed, with an error in a change of 2.7% among films, against a bar of 2% and 22% for predicting no change", "least_change_taken_as_resolved": "4%"}, "mean coordination number": {"bar": "missed, with an error in a change of 13% (15% among films), against a bar of 10% and 69% for predicting no change", "least_change_taken_as_resolved": "17%"}}}, "caution": "Some of these results are doubtful; see the notes after them.", "density_g_per_cm3": {"mean": 2.611, "standard_error": 0.063, "cells": 6}, "youngs_modulus_gpa": {"mean": 90.87, "standard_error": 5.422, "cells": 6}, "refractive_index": {"mean": 1.657, "standard_error": 0.021, "cells": 4}, "static_dielectric_constant": {"mean": 6.098, "standard_error": 0.587, "cells": 4}, "tauc_gap_ev": {"mean": 5.304, "standard_error": 0.132, "cells": 4}, "mean_coordination": {"mean": 3.957, "standard_error": 0.039, "cells": 6}, "mean_bond_length_angstrom": {"mean": 1.692, "standard_error": 0.007, "cells": 6}, "formation_energy_ev_per_atom": {"mean": -2.487, "standard_error": 0.009, "cells": 6}, "reuss_lower_bound_on_youngs_modulus_gpa": 77.301, "neighbours": {"Al": {"N": {"number": 1.196, "median_distance_angstrom": 1.887}, "O": {"number": 3.089, "median_distance_angstrom": 1.778}}, "B": {"N": {"number": 1.048, "median_distance_angstrom": 1.442}, "O": {"number": 1.929, "median_distance_angstrom": 1.381}}, "N": {"Al": {"number": 0.817, "median_distance_angstrom": 1.887}, "B": {"number": 0.537, "median_distance_angstrom": 1.442}, "Si": {"number": 1.659, "median_distance_angstrom": 1.716}, "Zr": {"number": 0.134, "median_distance_angstrom": 2.27}}, "O": {"Al": {"number": 0.592, "median_distance_angstrom": 1.778}, "B": {"number": 0.277, "median_distance_angstrom": 1.381}, "Si": {"number": 1.223, "median_distance_angstrom": 1.632}, "Zr": {"number": 0.168, "median_distance_angstrom": 2.102}}, "Si": {"N": {"number": 1.106, "median_distance_angstrom": 1.716}, "O": {"number": 2.902, "median_distance_angstrom": 1.632}}, "Zr": {"N": {"number": 1.0, "median_distance_angstrom": 2.27}, "O": {"number": 4.455, "median_distance_angstrom": 2.102}}}, "spectrum": {"note": "Near and below the gap it includes the defect states that so fast a quench leaves.", "photon_energy_ev": [4.3, 4.8, 5.3, 5.8, 6.3, 6.8, 7.3, 7.8, 8.3], "epsilon_2": [0.002, 0.004, 0.045, 0.141, 0.288, 0.465, 0.776, 1.098, 1.445]}, "notes_on_the_results": {"known_limit": "Over the 6 cells of amorphous Si₅₃Al₂₄B₁₈Zr₅ oxynitride with 22% N, 4 of the 42 B atoms have only two neighbours. The learned potential's fast quench often leaves such atoms, so boron's coordination here, and the properties that depend on it, needn't be a real glass's.", "remarks": ["HSE06's highest filled and lowest empty levels at Γ, which may be a defect's, lie 4.44, 4.01, 5.06, 4.29 eV apart in the cells. It puts the six levels on each side of the gap 1.07 eV further apart, on average, than r²SCAN does.", "Tauc's line is fitted to the cells' mean r²SCAN spectrum of independent electrons, raised by that much, where α is 30,000 to 200,000 cm⁻¹. α first reaches 10,000 cm⁻¹ at 5.65 eV and 100,000 cm⁻¹ at 6.95 eV.", "The cells' own indices are 1.669, 1.595, 1.689, 1.674, and those cells' mean density is 2.655 g/cm³."]}, "run_times": ["melt and quench on the learned potential PET-MAD-S 1.6 (with VASP's single points, to correct its pressure), 6 runs (99 to 102 atoms): 3,590 to 8,650 s each on 4 vCPUs (AMD EPYC, Intel Xeon).", "r²SCAN+rVV10 relaxation in VASP, 6 runs (99 to 102 atoms): 230 to 433 s each on 16 vCPUs (AMD EPYC, Intel Xeon).", "r²SCAN response to a field in VASP, 4 runs (99 to 102 atoms): 629 to 1,293 s each on 16 vCPUs (AMD EPYC, Intel Xeon).", "r²SCAN+rVV10 force constants in VASP, 4 runs (99 to 102 atoms): 480 to 623 s each on 16 vCPUs (AMD EPYC, Intel Xeon).", "r²SCAN+rVV10 elastic constants in VASP, 6 runs (99 to 102 atoms): 605 to 1,988 s each on 16 vCPUs (AMD EPYC, Intel Xeon).", "HSE06 levels in VASP, 4 runs (99 to 102 atoms): 138 to 335 s each on 16 vCPUs (AMD EPYC).", "r²SCAN optical spectrum in VASP, 4 runs (99 to 102 atoms): 377 to 1,126 s each on 16 vCPUs (AMD EPYC)."]}